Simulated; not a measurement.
{"material": "Two layers of WS₂, antiparallel", "series": ["One layer on WS₂, antiparallel, on a common lattice: the upper layer changes", "WS₂ on one layer, antiparallel, on a common lattice: the lower layer changes", "Bilayers of one compound, trigonal prismatic (H), with a centre of inversion: the compound changes"], "method": "Plane-wave PAW DFT in VASP, with static nuclei and a dipole correction, for a free-standing stack. It's relaxed in r²SCAN+rVV10 at 380 eV and 12×12 k-points, and again in each of rev-vdW-DF2, optB86b-vdW and LDA, on that method's own lattice. The lattice is the lone layer's. HSE06-D3(BJ) gives single points on the r²SCAN+rVV10 structures, at 350 eV and 9×9 k-points. The RPA is a single point on PBEsol's orbitals at the r²SCAN+rVV10 structures, at 350 eV and 6×6 k-points in a cell 21 Å high, extrapolated from a response of up to 150 eV, without its long-wave term. Levels are generalised Kohn–Sham ones, on the mesh and the lines of symmetry, or for HSE06 on its mesh and at the main method's edges and valleys. Spin–orbit coupling is left out unless it's named, and starts with spin were tried in r²SCAN+rVV10. Each layer's type of structure is assumed, and it may never have been made in that form. The whole upper layer is shifted along the cell's long diagonal, and at each shift only its mean place in the plane is held. Each stacking keeps its symmetry, which in the hollows is threefold. Barriers and stresses are read from a Fourier series through those energies and slopes. Real bilayers switch by moving their walls, so the barrier gives no coercive field. The FFT grids are set by hand, so that compared runs share them, and VASP warns wherever one is under its accurate size.", "definitions": "In the eclipsed stacking the facing anions lie over each other, and the hollow ones are a third and two thirds of the cell's long diagonal from it. A stacking's letters are its planes' sites from the bottom, with capitals for the anions and a space between layers. Two layers are parallel if the sites run the same way from the first plane of each to its second. The binding energy is against the layers alone on the same lattice, per area of one interface, and a spacing is between the facing planes of atoms.", "known_errors": ["Against measurements, r²SCAN+rVV10's mean absolute error, as a share of their mean, is 16% for the steps of BN's and four dichalcogenides' parallel stacks of 2 to 6 layers (chiefly Wang et al., arXiv:2108.07659, and Cao et al., arXiv:2407.20303; 14 values, mostly too low; 18% in changes between like cases, with 13 of 16 the right way; mark met); 2.8% for a BN bilayer's steps up to 1.7 GPa (arXiv:2609.30491; 5 values, mostly too high; 13% in changes between like cases, with 10 of 10 the right way; mark met); 6% for the splittings at K between the layers of WSe₂ (2 values; 36% in changes between like cases, with 1 of 1 the right way; mark met); 7% for bilayers' shear modes (10 values, mostly too low; 29% in changes between like cases, with 4 of 4 the right way; mark met); 6% for their breathing modes (7 values, mostly too low; 48% in changes between like cases, with 5 of 5 the right way; mark met); 51% for a shear wall's width in WS₂ (Weston et al., arXiv:1911.12664, who don't define it; 1 value, too high; mark missed); 0.3% for hexagonal layers' lattice constants, against their bulk crystals' (11 values, mostly too high; 2.2% in changes between like cases, with 53 of 53 the right way; mark met); 1.6% for the distances between layers' middles, against their bulk crystals' (13 values, mostly too high; 3.4% in changes between like cases, with 67 of 67 the right way; mark met). The marks are our own, and were set beforehand.", "Barriers and binding energies weren't checked against measurements. In an early sample of these bilayers, the bridge's energy differs from the RPA's by 6% (40 cases, and 30% at worst) in r²SCAN+rVV10, and by 77% (40 cases, mostly above, and 124% at worst) in HSE06-D3(BJ). Neither the RPA nor HSE06-D3(BJ) has its own spacings, on which that energy depends steeply.", "The LDA has no long-range dispersion. Its binding energies in an early sample of bilayers differ from r²SCAN+rVV10's by 34% (144 cases, mostly below, and 50% at worst).", "In an early sample, Quantum ESPRESSO differs from VASP by 7% (47 cases, mostly below, and at worst −9.9 against +1.9 mV) in the step, and 11% (56 cases, mostly below, and 18% at worst) in the bridge's energy. Each such percentage is the sum of the differences' sizes over the sum of the values'. A later case can differ by more than the sample's worst.", "A Janus layer's own step differs between the codes through Quantum ESPRESSO's potentials, which were made for PBE. In one MoSSe layer its step is 11% under VASP's with PseudoDojo's and 5% over with SG15's, while harder potentials move VASP's by under 2%.", "Band edges and gaps weren't checked against measurements. These methods' gaps, HSE06's included, are usually under a free layer's quasiparticle gap."], "layers_from_the_bottom": [{"layer": "WS₂", "structure": "trigonal prismatic (H)", "r²SCAN+rVV10": {"own_lattice_constant_A": 3.173, "strain_percent": 0.0, "size_of_its_own_step_V": 0.0}}], "symmetry": "The pair has a centre of inversion at every shift, so no stacking has a dipole, and it isn't a sliding ferroelectric.", "lattice_constant_A": {"r²SCAN+rVV10": 3.173, "rev-vdW-DF2": 3.17, "optB86b-vdW": 3.168, "LDA": 3.131}, "binding_energy_in_the_lower_hollow_meV_per_A2": {"r²SCAN+rVV10": 21.96, "LDA": 12.75}, "stackings": {"first hollow": {"sites": "AbA BaB", "spacing_A": {"r²SCAN+rVV10": 3.137, "rev-vdW-DF2": 3.057, "optB86b-vdW": 3.076, "LDA": 2.947}, "upward_force_left_on_the_upper_layer_eV_per_A_per_cell": {"HSE06-D3(BJ)": -0.137}, "shear_mode_of_rigid_layers_per_cm": {"r²SCAN+rVV10": 17.1, "rev-vdW-DF2": 18.0, "optB86b-vdW": 17.5, "LDA": 20.1}, "breathing_mode_of_rigid_layers_per_cm": {"r²SCAN+rVV10": 30.2, "rev-vdW-DF2": 31.3, "optB86b-vdW": 30.5, "LDA": 31.8}, "gap_eV": {"r²SCAN+rVV10": 1.55, "rev-vdW-DF2": 1.402, "rev-vdW-DF2 with spin–orbit coupling": 1.331, "optB86b-vdW": 1.431, "LDA": 1.32, "HSE06": 1.946}, "valence_and_conduction_edges_against_the_vacuum_above_eV": {"r²SCAN+rVV10": [-5.537, -3.987], "rev-vdW-DF2": [-5.568, -4.166], "rev-vdW-DF2 with spin–orbit coupling": [-5.559, -4.228], "optB86b-vdW": [-5.537, -4.106], "LDA": [-5.513, -4.194], "HSE06": [-5.75, -3.804]}, "their_places": {"r²SCAN+rVV10": ["Γ, with 50% and 50% on the layers from the bottom", "K, with 50% and 50% on the layers from the bottom"], "rev-vdW-DF2 with spin–orbit coupling": ["Γ, with 50% and 50% on the layers from the bottom", "0.53 of the way from Γ to K, with 50% and 50% on the layers from the bottom"], "HSE06": ["Γ, with 50% and 50% on the layers from the bottom", "K, with 50% and 50% on the layers from the bottom"]}}, "second hollow": {"sites": "AbA CbC", "energy_over_the_first_hollow_meV_per_cell": {"r²SCAN+rVV10": 17.37, "optB86b-vdW": 17.72, "LDA": 28.71, "HSE06-D3(BJ)": 23.94, "RPA@PBEsol": 16.02}, "spacing_A": {"r²SCAN+rVV10": 3.214, "rev-vdW-DF2": 3.132, "optB86b-vdW": 3.152, "LDA": 3.067}, "upward_force_left_on_the_upper_layer_eV_per_A_per_cell": {"HSE06-D3(BJ)": -0.129}, "shear_mode_of_rigid_layers_per_cm": {"r²SCAN+rVV10": 12.4, "rev-vdW-DF2": 13.0, "optB86b-vdW": 12.7, "LDA": 12.2}, "breathing_mode_of_rigid_layers_per_cm": {"r²SCAN+rVV10": 26.9, "rev-vdW-DF2": 27.5, "optB86b-vdW": 27.2, "LDA": 24.9}, "gap_eV": {"r²SCAN+rVV10": 1.569, "rev-vdW-DF2": 1.478, "rev-vdW-DF2 with spin–orbit coupling": 1.4, "optB86b-vdW": 1.506, "LDA": 1.449, "HSE06": 1.967}, "valence_and_conduction_edges_against_the_vacuum_above_eV": {"r²SCAN+rVV10": [-5.56, -3.99], "rev-vdW-DF2": [-5.591, -4.113], "rev-vdW-DF2 with spin–orbit coupling": [-5.582, -4.182], "optB86b-vdW": [-5.56, -4.055], "LDA": [-5.572, -4.123], "HSE06": [-5.775, -3.807]}, "their_places": {"r²SCAN+rVV10": ["Γ, with 50% and 50% on the layers from the bottom", "K, with 50% and 50% on the layers from the bottom"], "rev-vdW-DF2 with spin–orbit coupling": ["Γ, with 50% and 50% on the layers from the bottom", "0.53 of the way from Γ to K, with 50% and 50% on the layers from the bottom"], "HSE06": ["Γ, with 50% and 50% on the layers from the bottom", "K, with 50% and 50% on the layers from the bottom"]}}, "bridge": {"sites": "midway between the hollows", "energy_over_the_first_hollow_meV_per_cell": {"r²SCAN+rVV10": 20.3, "LDA": 27.55, "HSE06-D3(BJ)": 33.01, "RPA@PBEsol": 18.95}, "spacing_A": {"r²SCAN+rVV10": 3.263, "LDA": 3.119}, "upward_force_left_on_the_upper_layer_eV_per_A_per_cell": {"HSE06-D3(BJ)": -0.127}}, "eclipsed": {"sites": "AbA AcA", "energy_over_the_first_hollow_meV_per_cell": {"r²SCAN+rVV10": 66.89, "optB86b-vdW": 65.53, "LDA": 65.2, "HSE06-D3(BJ)": 118.91}, "spacing_A": {"r²SCAN+rVV10": 3.696, "rev-vdW-DF2": 3.612, "optB86b-vdW": 3.619, "LDA": 3.63}, "upward_force_left_on_the_upper_layer_eV_per_A_per_cell": {"HSE06-D3(BJ)": -0.108}}}, "sliding_between_the_hollows": {"methods_agree_on_the_lower_hollow": "yes", "barrier_from_the_lower_hollow_meV_per_cell": {"r²SCAN+rVV10": 21.95, "LDA": 31.49}, "barrier_from_the_lower_hollow_meV_per_A2": {"r²SCAN+rVV10": 2.517, "LDA": 3.709}, "barrier_from_the_higher_hollow_meV_per_cell": {"r²SCAN+rVV10": 4.58, "LDA": 2.78}, "largest_shear_stress_out_of_the_lower_hollow_MPa": {"r²SCAN+rVV10": 561.0, "optB86b-vdW": 574.0, "LDA": 781.0}}, "r²SCAN+rVV10_along_the_long_diagonal": {"shift_from_the_eclipsed_stacking_A": [0.0, 0.916, 1.832, 2.29, 2.748, 3.206, 3.664, 4.58], "energy_meV_per_cell": [66.89, 42.57, 0.0, 9.42, 20.3, 21.05, 17.37, 46.03], "spacing_A": [3.696, 3.457, 3.137, 3.195, 3.263, 3.253, 3.214, 3.481]}, "second_code": {"method": "rev-vdW-DF2 in Quantum ESPRESSO, with PseudoDojo's norm-conserving potentials at 90 Ry, on VASP's structures", "bridge's_energy_over_the_first_hollow_meV_per_cell": {"Quantum ESPRESSO": 21.4}, "first_hollow's_step_mV": {"VASP": 0.0, "Quantum ESPRESSO": 0.0}}, "r²SCAN+rVV10_structure_in_the_first_hollow": {"cell_A": [[2.7482, -1.5867, 0.0], [2.7482, 1.5867, 0.0], [0.0, 0.0, 24.0]], "fractional_positions": {"S": "0.0000 0.0000 0.3042; 0.0000 0.0000 0.4346; 0.3333 0.3333 0.5654; 0.3333 0.3333 0.6958", "W": "0.3333 0.3333 0.3694; 0.0000 0.0000 0.6306"}}, "run_times": ["rev-vdW-DF2 single point in Quantum ESPRESSO, 3 runs (6 atoms): 250 to 263 s each on 16 vCPUs (AMD EPYC, Intel Xeon)."]}